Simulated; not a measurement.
{"formula": "VWSi4", "space_group": "C2/m", "property": "plasma frequency and Fermi velocity", "method": {"name": "r²SCAN", "program": "The DFT code and BoltzTraP2 26.3.1", "known_error": "In our tests on 28 metals, its plasma frequencies missed the measured ones by 13% in the median and were mostly too high, most of all in the magnets Fe and FeSn, at 1.7 and 2.6 times the measured."}, "notes": ["BoltzTraP2 interpolated the bands from 853 irreducible k-points. The sums over the Fermi surface are at 300 K, without spin–orbit coupling. The plasma frequency is Drude's, unscreened. All electrons are taken to have one mean free path λ, which isn't calculated. Correlations that make electrons heavier are left out."], "values": {"plasma_frequency_eV": 3.83, "rms_fermi_velocity_1e5_m_per_s": 4.83, "resistivity_times_mean_free_path_1e-16_ohm_m2": 16.8, "lowest_plasma_frequency_eV": 2.91, "highest_plasma_frequency_eV": 4.32, "resistivity_times_mean_free_path_along_best_axis_1e-16_ohm_m2": 13.8, "resistivity_times_mean_free_path_along_worst_axis_1e-16_ohm_m2": 25.6}, "structure": {"cell": {"a": 8.392, "b": 3.174, "c": 6.318, "beta": 112.08}, "sites": [["V", "2a", 0, 0, 0], ["W", "2c", 0, 0, 0.5], ["Si", "4i", 0.3342, 0, 0.1608], ["Si", "4i", 0.3359, 0, 0.6745]], "relaxed_in": "r²SCAN", "starting_structure": "a calculated one from the Alexandria database"}, "ground_state": {"method": "r²SCAN", "program": "dft", "energy_above_hull_meV_per_atom": 27, "magnetic_order": "none"}, "notes_on_the_results": {"notes": ["The plasma frequency is 4.32 eV along c, 4.10 along b and 2.91 normal to the bc plane, with a root mean square of 3.83. On their own k-mesh, these sums have 0.31 states per eV and atom at the Fermi level.", "The resistivity times λ is 13.8 × 10⁻¹⁶ Ω m² along c, 15.0 along b and 25.6 normal to the bc plane, with a harmonic mean of 16.8."]}, "run_times": {"this_property": ["r²SCAN single point with band energies (6 atoms, 576 k-points, bands at 262 k-points): 11 s on 4 vCPUs (AMD EPYC).", "r²SCAN single point with band energies, 2 runs (6 atoms, 576 k-points): 7 s (bands at 320 k-points) and 9 s (bands at 853 k-points) on 16 vCPUs (AMD EPYC).", "BoltzTraP2, band interpolation and Boltzmann transport, 2 runs (6 atoms, 5 bands): 6 s (853 irreducible k-points) and 7 s (262 irreducible k-points) on 4 vCPUs (Intel Xeon).", "Together these used 5.9 vCPU-minutes."]}}